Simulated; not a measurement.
{"formula": "Zr2Se3", "space_group": "C2/c", "property": "relaxed structure and formation energy", "method": {"name": "r²SCAN", "program": "dft", "known_error": "On compounds other than oxides and halides in our tests, it missed measured formation enthalpies by 0.06 eV per atom and volumes by 1.6% on average. Its competing phases and elements may have used any of our builds. Put on one zero, their energies agreed within 0.13 meV per atom in nine of ten, but about one magnetic run in fifty ended in another state."}, "notes": ["A learned potential took the relaxation's first steps, and DFT finished it. No distortion of lower symmetry was looked for, except any that an order of spins or orbitals brings, so the crystal may be unstable against one.", "The hull is built from a list of measured and predicted phases of these elements, in the same method. Most of those were relaxed by a learned potential and then loosely by DFT, which in a few left the potential's cell as it was.", "In our tests the cohesive energies of 22 transition metals missed by 0.4 eV per atom on average, and a compound carries its elements' errors in proportion.", "The states at the Fermi level are averaged over about 0.1 eV.", "A label such as Zr1 counts that element's sites, in the structure's order.", "The formation energy is relative to ω-Zr (lower in r²SCAN than its usual form) and trigonal Se."], "structure": {"cell": {"a": 6.598, "b": 11.388, "c": 6.534, "beta": 109.56}, "sites": [["Zr", "4e", 0, 0.2477, 0.25], ["Zr", "4e", 0, 0.9191, 0.25], ["Se", "4c", 0.25, 0.25, 0], ["Se", "8f", 0.2363, 0.4208, 0.5029]], "relaxed_in": "r²SCAN", "before_relaxation": {"source": "a calculated one from the Alexandria database", "space_group": "C2/c", "cell": {"a": 6.629, "b": 11.418, "c": 6.534, "beta": 109.5}, "sites": [["Zr", "4e", 0, 0.2461, 0.25], ["Zr", "4e", 0, 0.9191, 0.25], ["Se", "4c", 0.25, 0.25, 0], ["Se", "8f", 0.2326, 0.4216, 0.5027]]}}, "values": {"formation_energy_eV_per_atom": -1.542, "energy_above_hull_meV_per_atom": 49, "cohesive_energy_eV_per_atom": 5.33, "band_gap_eV": 0.0, "states_at_fermi_level_per_eV_per_atom": 0.45, "unenhanced_sommerfeld_coefficient_mJ_per_K2_per_mol_of_atoms": 1.05, "density_g_per_cm3": 6.02, "volume_Å3_per_atom": 23.13, "magnetic_order": "none", "dimensions_of_bonding": 3, "is_polar": false, "nearest_neighbours_Å": {"Zr–Se": 2.66}, "neighbours": {"Zr1": "6 Se (2 at 2.68, 2 at 2.71 and 2 at 2.73 Å) [ZrSe₆ octahedron, angles 86 to 93°]", "Zr2": "6 Se (2 at 2.66, 2 at 2.70 and 2 at 2.77 Å) [ZrSe₆ octahedron, angles 87 to 93°]", "Se1": "4 Zr (2 at 2.68 and 2 at 2.70 Å)", "Se2": "4 Zr at 2.66 to 2.77 Å"}, "shortest_distances_of_other_pairs_Å": {"Zr–Zr": 3.74}, "lowest_mixture_of_other_formulas": [{"formula": "ZrSe2", "space_group": "P-3m1", "share_of_atoms": 0.6, "formation_energy_eV_per_atom": -1.577, "structure_is_from": "the Materials Project"}, {"formula": "ZrSe", "space_group": "P-6m2", "share_of_atoms": 0.4, "formation_energy_eV_per_atom": -1.554, "structure_is_from": "the Materials Project"}], "energy_above_that_mixture_meV_per_atom": 26}, "notes_on_the_results": {"notes": ["Through its 6 Se, each Zr shares edges with 7 Zr, and corners with 4 Zr (Zr–Se–Zr 175 to 180°).", "The crystal lies 49 meV per atom above another structure of this formula, one built by analogy with a form of Hf₂Se₃, in space group Cc. That structure has a formation energy of −1.590 eV per atom and 23.4 Å³ per atom, and is listed with 20 atoms in its primitive cell. On its own mesh of k-points, that structure's gap is zero in r²SCAN.", "No lower state came from starting with parallel spins."]}, "run_times": {"relaxation_and_ground_state": ["The learned potential PET-MAD, first guess at the structure, which DFT may not use (10 atoms): 11 s on 4 vCPUs (Intel Xeon).", "r²SCAN single point, 2 runs (10 atoms): 14 s (36 k-points, spin-polarised) and 14 s (135 k-points, light settings) on 4 vCPUs (AMD EPYC).", "r²SCAN single point, 3 runs (10 atoms): from 8 s (135 k-points, spin-polarised, light settings) to 15 s (448 k-points) on 16 vCPUs (AMD EPYC), summing to 31 s.", "r²SCAN relaxation (10 atoms, 192 k-points, 5 steps): 15 s on 16 vCPUs (AMD EPYC).", "r²SCAN single point with band energies (10 atoms, 6×6×6 k-mesh, bands at 282 k-points): 18 s on 16 vCPUs (AMD EPYC).", "Together these used 20 vCPU-minutes."]}}